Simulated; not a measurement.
{"formula": "LiBaB9O15", "space_group": "R-3c", "property": "relaxed structure and ground state", "method": {"name": "r²SCANh", "program": "dft", "in_general": "The crystal is relaxed with density functional theory in a plane-wave PAW code, using r²SCANh, a hybrid of r²SCAN with a tenth of exact exchange, with spin. DFT starts from a learned potential's guess (PET-MAD or PET-OMat) where that lies near the starting structure, and from the starting structure too where the guess goes far. A few collinear magnetic orders are tried wherever a moment survives, and the relaxation keeps the starting symmetry unless such an order lowers it. All this is at 0 K, for perfectly ordered crystals, without zero-point energy, spin–orbit coupling, a Hubbard U or long-range dispersion forces. Here r²SCAN relaxes each crystal first and searches its magnetic orders. r²SCANh then relaxes it again on a coarser k-mesh, and its energy is corrected to the usual mesh by the change that r²SCAN shows between the two. That leaves an error of about 2 meV per atom in an insulator, and up to 20 in a metal. Where both functionals give a crystal no moments and a gap of over 0.15 eV, and r²SCAN shows that the coarser mesh displaces its structure, that is corrected in the same way."}, "values": {"volume_Å3_per_atom": 11.43, "density_g_per_cm3": 2.69, "formation_energy_eV_per_atom": -2.729, "band_gap_eV": 7.11, "least_direct_gap_eV": 7.11, "magnetic_order": "none"}, "structure": {"cell": {"a": 10.996, "c": 17.032}, "sites": [["Li", "6a", 0, 0, 0.25], ["Ba", "6b", 0, 0, 0], ["B", "18e", 0.431, 0, 0.25], ["B", "36f", 0.0651, 0.2688, 0.1888], ["O", "18e", 0.1726, 0, 0.25], ["O", "36f", 0.0157, 0.2686, 0.9722], ["O", "36f", 0.1054, 0.551, 0.7936]], "relaxed_in": "r²SCANh", "starting_structure": "a measured one from the Crystallography Open Database", "before_relaxation": {"space_group": "R-3c", "cell": {"a": 10.964, "c": 17.033}, "sites": [["Li", "6a", 0, 0, 0.25], ["Ba", "6b", 0, 0, 0], ["B", "18e", 0.4306, 0, 0.25], ["B", "36f", 0.0646, 0.268, 0.1887], ["O", "18e", 0.1716, 0, 0.25], ["O", "36f", 0.016, 0.2688, 0.9725], ["O", "36f", 0.1067, 0.5514, 0.7933]]}}, "measured": ["The calculation began from the structure of COD 4336051 (Wu et al., Inorganic Chemistry, 2013, doi:10.1021/ic4015465)."], "notes_on_the_results": {"notes": ["Relaxed LiBaB₉O₁₅: space group R-3c, 52 atoms in the primitive cell, 11.43 Å³ per atom, 2.69 g/cm³", "Neighbours: Li has 3 O at 1.90 Å [LiO₃ trigonal plane]. Ba has 12 O (6 at 2.91 and 6 at 3.06 Å). B1 has 4 O (2 at 1.46 and 2 at 1.47 Å). B2 has 3 O (2 at 1.35 and 1 at 1.40 Å). O1 has 2 B at 1.40 Å (120° apart) and 1 Li at 1.90 Å. O2 and O3 have 2 B at 1.35 to 1.47 Å (119 to 122° apart) and 1 Ba at 2.91 to 3.06 Å.", "Formation energy: −2.729 eV per atom, from bcc Li (space group Im-3m), bcc Ba (space group Im-3m), α-rhombohedral B (space group R-3m) and O₂ molecules.", "Magnetism: no moments.", "r²SCAN had relaxed the crystal to 11.50 Å³ per atom.", "Band gap (r²SCANh): 7.11 eV, direct, at Γ. On this structure r²SCAN's gap is 6.24 eV, and direct."]}, "run_times": {"this_calculation": ["The learned potential PET-MAD, first guess at the structure, which DFT may not use (52 atoms): 15 s on 4 vCPUs (AMD EPYC).", "r²SCAN single point, 3 runs (52 atoms): from 9 s (80 k-points) to 20 s (3×3×3 k-mesh, spin-polarised) on 16 vCPUs, summing to 45 s.", "r²SCAN single point (52 atoms, 9 k-points): 9 s on 4 vCPUs (AMD EPYC).", "r²SCAN relaxation (52 atoms, 3×3×3 k-mesh, 5 steps): 10 s on 16 vCPUs (AMD EPYC).", "r²SCANh relaxation (52 atoms, 9 k-points, 6 steps): 48 s on 16 vCPUs (AMD EPYC).", "r²SCAN single point with band energies, 2 runs (52 atoms, 3×3×3 k-mesh): 7 s (bands at 3 k-points) and 16 s (bands at 27 k-points) on 16 vCPUs (AMD EPYC).", "r²SCANh single point with band energies (52 atoms, 3×3×3 k-mesh, bands at 1 k-point): 51 s on 16 vCPUs (AMD EPYC).", "Together these used 49 vCPU-minutes."]}}